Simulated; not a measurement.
{"formula": "Zr2ON2", "space_group": "P1", "property": "relaxed structure and formation energy", "method": {"name": "r²SCAN", "program": "dft", "known_error": "On compounds other than oxides and halides in our tests, it missed measured formation enthalpies by 0.06 eV per atom and volumes by 1.6% on average. Its competing phases and elements may have used any of our builds. Put on one zero, their energies agreed within 0.13 meV per atom in nine of ten, but about one magnetic run in fifty ended in another state."}, "notes": ["A learned potential took the relaxation's first steps, and DFT finished it. No distortion of lower symmetry was looked for, except any that an order of spins or orbitals brings, so the crystal may be unstable against one.", "The hull is built from a list of measured and predicted phases of these elements, in the same method. Most of those were relaxed by a learned potential and then loosely by DFT, which in a few left the potential's cell as it was.", "In our tests the cohesive energies of 22 transition metals missed by 0.4 eV per atom on average, and a compound carries its elements' errors in proportion.", "A label such as Zr1 counts that element's sites, in the structure's order.", "The formation energy is relative to ω-Zr (lower in r²SCAN than its usual form), O₂ molecules and N₂ molecules.", "The gap in r²SCAN is typically 20 to 30% too narrow, by our tests."], "values": {"formation_energy_eV_per_atom": -2.403, "energy_above_hull_meV_per_atom": 0, "cohesive_energy_eV_per_atom": 7.16, "band_gap_eV": 2.15, "gap_is_direct": false, "least_direct_gap_eV": 2.22, "density_g_per_cm3": 5.76, "volume_Å3_per_atom": 13.05, "magnetic_order": "none", "dimensions_of_bonding": 3, "is_polar": true, "nearest_neighbours_Å": {"Zr–N": 2.08, "Zr–O": 2.13}, "neighbours": {"Zr1, Zr4, Zr5, Zr7, Zr11, Zr13, Zr14 and Zr16": "4 N at 2.10 to 2.30 Å and 2 O at 2.14 to 2.32 Å", "Zr2, Zr8 and Zr12": "5 N at 2.13 to 2.29 Å and 1 O at 2.21 to 2.25 Å", "Zr3 and Zr15": "3 N at 2.10 to 2.24 Å and 3 O at 2.13 to 2.21 Å", "Zr6 and Zr10": "4 N at 2.09 to 2.21 Å and 2 O at 2.27 to 2.29 Å", "Zr9": "3 N (1 at 2.08, 1 at 2.14 and 1 at 2.15 Å) and 3 O (1 at 2.15, 1 at 2.22 and 1 at 2.31 Å)", "O1, O2, O3, O4, O5, O6, O7 and O8": "4 Zr at 2.13 to 2.32 Å", "N1, N2, N3, N4, N5, N6, N8, N9, N10, N11, N12, N14, N15 and N16": "4 Zr at 2.08 to 2.30 Å", "N7 and N13": "4 Zr at 2.14 to 2.29 Å"}, "shortest_distances_of_other_pairs_Å": {"Zr–Zr": 3.23}, "lowest_mixture_of_other_formulas": [{"formula": "Zr3O3N2", "space_group": "Cm", "share_of_atoms": 0.533, "formation_energy_eV_per_atom": -2.903, "structure_is_from": "the Materials Project"}, {"formula": "Zr3N4", "space_group": "Pnma", "share_of_atoms": 0.467, "formation_energy_eV_per_atom": -1.806, "structure_is_from": "the Materials Project"}], "energy_above_that_mixture_meV_per_atom": -12}, "structure": {"cell": {"a": 8.782, "b": 8.783, "c": 8.784, "alpha": 109.57, "beta": 109.39, "gamma": 109.36}, "sites": [["Zr", "1a", 0, 0, 0], ["Zr", "1a", 0.0104, 0.5157, 0.4976], ["Zr", "1a", 0.0367, 0.2867, 0.815], ["Zr", "1a", 0.2221, 0.2602, 0.5342], ["Zr", "1a", 0.2483, 0.0414, 0.7739], ["Zr", "1a", 0.2697, 0.5547, 0.3024], ["Zr", "1a", 0.2926, 0.8314, 0.0344], ["Zr", "1a", 0.4681, 0.79, 0.7509], ["Zr", "1a", 0.4993, 0.5716, 0.0643], ["Zr", "1a", 0.5107, 0.0771, 0.5663], ["Zr", "1a", 0.5518, 0.301, 0.3208], ["Zr", "1a", 0.7228, 0.7599, 0.5411], ["Zr", "1a", 0.7461, 0.0403, 0.2719], ["Zr", "1a", 0.7674, 0.5502, 0.784], ["Zr", "1a", 0.8, 0.3372, 0.0408], ["Zr", "1a", 0.9835, 0.8044, 0.2564], ["O", "1a", 0.0207, 0.2747, 0.056], ["O", "1a", 0.2421, 0.5763, 0.0449], ["O", "1a", 0.2894, 0.0885, 0.0564], ["O", "1a", 0.4849, 0.3207, 0.5489], ["O", "1a", 0.5301, 0.0827, 0.8349], ["O", "1a", 0.711, 0.5328, 0.0157], ["O", "1a", 0.7726, 0.8161, 0.3299], ["O", "1a", 0.9841, 0.282, 0.558], ["N", "1a", 0.0279, 0.5864, 0.2923], ["N", "1a", 0.0299, 0.7701, 0.0243], ["N", "1a", 0.2133, 0.7766, 0.7533], ["N", "1a", 0.2277, 0.0012, 0.5138], ["N", "1a", 0.2695, 0.5103, 0.5239], ["N", "1a", 0.3021, 0.3198, 0.818], ["N", "1a", 0.4815, 0.4972, 0.2683], ["N", "1a", 0.4958, 0.818, 0.5155], ["N", "1a", 0.5175, 0.0374, 0.3185], ["N", "1a", 0.5288, 0.8017, 0.0162], ["N", "1a", 0.7254, 0.783, 0.7995], ["N", "1a", 0.7443, 0.2676, 0.2343], ["N", "1a", 0.79, 0.3046, 0.7751], ["N", "1a", 0.7991, 0.5514, 0.5578], ["N", "1a", 0.9849, 0.0138, 0.7388], ["N", "1a", 0.9956, 0.0602, 0.2522]], "relaxed_in": "r²SCAN", "before_relaxation": {"source": "a calculated one from the Materials Project", "space_group": "P1", "cell": {"a": 8.785, "b": 8.787, "c": 8.788, "alpha": 109.56, "beta": 109.39, "gamma": 109.36}, "sites": [["Zr", "1a", 0, 0, 0], ["Zr", "1a", 0.0104, 0.5158, 0.4976], ["Zr", "1a", 0.0368, 0.2868, 0.8152], ["Zr", "1a", 0.2221, 0.2601, 0.5343], ["Zr", "1a", 0.2484, 0.0415, 0.7741], ["Zr", "1a", 0.2695, 0.5544, 0.3023], ["Zr", "1a", 0.2928, 0.8315, 0.0345], ["Zr", "1a", 0.4681, 0.7899, 0.7508], ["Zr", "1a", 0.4994, 0.5718, 0.0645], ["Zr", "1a", 0.5107, 0.0771, 0.5664], ["Zr", "1a", 0.5518, 0.3011, 0.3209], ["Zr", "1a", 0.7227, 0.7599, 0.541], ["Zr", "1a", 0.7462, 0.0405, 0.272], ["Zr", "1a", 0.7674, 0.5503, 0.7841], ["Zr", "1a", 0.7999, 0.3373, 0.0407], ["Zr", "1a", 0.9835, 0.8046, 0.2564], ["O", "1a", 0.0207, 0.2748, 0.0561], ["O", "1a", 0.2422, 0.5765, 0.045], ["O", "1a", 0.2896, 0.0885, 0.0565], ["O", "1a", 0.4849, 0.3206, 0.549], ["O", "1a", 0.5303, 0.0827, 0.835], ["O", "1a", 0.7112, 0.5333, 0.0159], ["O", "1a", 0.7726, 0.8163, 0.3301], ["O", "1a", 0.9842, 0.2819, 0.5582], ["N", "1a", 0.0278, 0.5865, 0.2922], ["N", "1a", 0.03, 0.7703, 0.0243], ["N", "1a", 0.2134, 0.7766, 0.7533], ["N", "1a", 0.2276, 0.0012, 0.514], ["N", "1a", 0.2693, 0.51, 0.5237], ["N", "1a", 0.3023, 0.3198, 0.8183], ["N", "1a", 0.4816, 0.4972, 0.2684], ["N", "1a", 0.4956, 0.8179, 0.5154], ["N", "1a", 0.5178, 0.0375, 0.3187], ["N", "1a", 0.529, 0.8019, 0.0162], ["N", "1a", 0.7253, 0.783, 0.7994], ["N", "1a", 0.7444, 0.2679, 0.2345], ["N", "1a", 0.7901, 0.3048, 0.7753], ["N", "1a", 0.7992, 0.5515, 0.558], ["N", "1a", 0.9849, 0.0138, 0.739], ["N", "1a", 0.9957, 0.0602, 0.2523]]}}, "notes_on_the_results": {"notes": ["Through its 1 to 3 O and 3 to 5 N, each Zr shares edges with 6 Zr, and corners with 6 Zr (Zr–N/O–Zr 121 to 128°).", "No moments survive from a start with parallel spins.", "The band gap is indirect, from a point near k = (0.24, 0.26, −0.27) to Γ. The least direct gap lies at Γ. Here k is in the reciprocal axes of the conventional cell."]}, "run_times": {"relaxation_and_ground_state": ["The learned potential PET-MAD, first guess at the structure, which DFT may not use (40 atoms): 25 s on 4 vCPUs (Intel Xeon).", "r²SCAN single point, 2 runs (40 atoms): 30 s (3×3×3 k-mesh, spin-polarised) and 41 s (96 k-points) on 16 vCPUs (AMD EPYC).", "r²SCAN relaxation (40 atoms, 3×3×3 k-mesh, 6 steps): 34 s on 16 vCPUs (AMD EPYC).", "r²SCAN single point with band energies, 2 runs (40 atoms, 3×3×3 k-mesh): 23 s (bands at 25 k-points) and 71 s (bands at 127 k-points) on 16 vCPUs (AMD EPYC).", "Together these used 55 vCPU-minutes."]}}